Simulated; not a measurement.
{"formula": "YIr3Si2", "space_group": "P6/mmm", "property": "electric field gradients and quadrupole couplings", "method": {"name": "r²SCAN", "program": "dft", "known_error": "These runs use's own PAW data, which differ from the ground state's."}, "notes": ["The gradients are for atoms at rest. Vzz is the tensor's principal value of largest size. A coupling is the size of eQVzz/h, for the isotope's tabulated quadrupole moment Q (Stone, IAEA, INDC(NDS)-0833, 2021).", "Spin–orbit coupling is left out, which can move the gradients at and beside Ir. In our tests it moved some heavy elements' by next to nothing, and Bi's in Bi₂Se₃ by over half."], "caution": "Some of these results are doubtful; see the notes after them.", "values": {"sites": {"Y": {"Vzz_1e21_V_per_m2": 1.56, "asymmetry": 0.0}, "Ir": {"Vzz_1e21_V_per_m2": 13.5, "asymmetry": 0.29, "Vzz_axis": "along c", "isotope": "191Ir", "quadrupole_coupling_size_MHz": 267, "highest_NQR_line_MHz": 136}, "Si": {"Vzz_1e21_V_per_m2": -3.71, "asymmetry": 0.0}}}, "structure": {"cell": {"a": 5.52, "c": 3.664}, "sites": [["Y", "1a", 0, 0, 0], ["Ir", "3g", 0.5, 0, 0.5], ["Si", "2c", "1/3", "2/3", 0]], "relaxed_in": "r²SCAN", "starting_structure": "a calculated one from the Alexandria database"}, "ground_state": {"method": "r²SCAN", "program": "dft", "energy_above_hull_meV_per_atom": 68, "magnetic_order": "none"}, "notes_on_the_results": {"notes": ["At Ir, a coarser mesh of k-points changes the gradient by 6%.", "By Löwdin's projections in the DFT code, Ir's d orbitals hold 8.11 electrons, and dxy + dx²−y² − (dxz + dyz)/2 − dz² is −0.06, with z along the axis of Vzz. These counts move charge from anions to cations, so they compare only between sites with like neighbours, and to about 0.03 electron. A positive imbalance makes Vzz more positive, but uneven p orbitals, which aren't counted, often outweigh it.", "The gradient at Ir is less sure than the known error says.", "At Y and Si, a coarser mesh of k-points may change the gradient by up to a quarter, or by 0.04 × 10²¹ V/m² where it is small.", "The remaining notes are on the crystal's structure and ground state.", "Another structure of this formula, one built by analogy with a form of CeIr₃Si₂, in space group Imma, lies 37 meV per atom below the crystal."]}, "run_times": {"this_property": ["r²SCAN single point with electric field gradients (6 atoms, 4,950 k-points): 82 s on 4 vCPUs (Intel Xeon).", "r²SCAN single point with electric field gradients on a coarser k-mesh as a check (6 atoms, 2,448 k-points): 34 s on 4 vCPUs (Intel Xeon).", "r²SCAN single point (6 atoms, 1,134 k-points): 15 s on 4 vCPUs (Intel Xeon).", "Together these used 8.7 vCPU-minutes."]}}